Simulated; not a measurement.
{"formula": "K2Na3OsO6", "space_group": "C2/m", "property": "band gap", "method": {"name": "HSE06, without phonons or spin–orbit coupling", "program": "dft", "known_error": "In our one test on a magnet of a 4d or 5d metal HSE06's gap was about 2 eV wider than the measured one, and in 44 magnetic insulators of 3d metals it missed by 0.7 eV on average."}, "notes": ["Whether the gap is direct is judged in the zone of the magnetic cell, which is twice as large as the crystal's primitive cell and folds its bands.", "Spin–orbit coupling, which is left out, may change this gap.", "An atomic sphere holds only a third to three quarters of a 4d or 5d ion's spin.", "The remaining notes are on the crystal's structure and ground state.", "The magnetic orders were compared without spin–orbit coupling, which is strong on Os, and can change which is lowest.", "r²SCAN can choose the wrong magnetic order, or give one to a crystal that really has none."], "caution": "Some of these results are doubtful; see the notes after them.", "structure": {"cell": {"a": 6.147, "b": 10.796, "c": 5.583, "beta": 112.29}, "sites": [["K", "4g", 0, 0.1699, 0], ["Na", "2c", 0, 0, 0.5], ["Na", "4h", 0, 0.3484, 0.5], ["Os", "2b", 0, 0.5, 0], ["O", "4i", 0.3164, 0, 0.1972], ["O", "8j", 0.1984, 0.3751, 0.2261]], "relaxed_in": "r²SCAN", "starting_structure": "a calculated one from the Alexandria database"}, "values": {"band_gap_eV": 1.46, "gap_type": "indirect", "least_direct_gap_eV": 1.51, "band_gap_with_spin_orbit_eV": null, "sizes_of_the_largest_moments_within_atomic_spheres_μB": {"Os": 0.42}}, "ground_state": {"method": "r²SCAN", "program": "dft", "energy_above_hull_meV_per_atom": 47, "band_gap_eV": 0.25, "band_gap_with_spin_orbit_eV": 0.26, "magnetic_order": "antiferromagnetic"}, "notes_on_the_results": {"notes": ["HSE06 can hold up moments and open a false gap in a compound of a 4d or 5d metal that is really a metal, as many ruthenates and molybdates are.", "HSE06 with spin–orbit coupling isn't set up here for magnets. The change that the coupling makes in r²SCAN would leave a gap of 1.46 eV, but what it does to this partly filled shell there needn't hold in HSE06."]}, "run_times": {"this_property": ["HSE06 single point with band energies, 2 runs (24 atoms, 24 k-points, spin-polarised): 58 s (bands at 8 k-points) and 81 s (bands at 7 k-points) on 16 vCPUs (Intel Xeon)."]}}